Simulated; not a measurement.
{"formula": "MgTiAu6", "space_group": "C2/m", "property": "Mössbauer parameters", "of": {"nucleus": "197Au"}, "method": {"name": "r²SCAN", "program": "dft", "known_error": "Those of linear gold(I) were 11 to 38% too small, and those of square-planar gold(III) up to 1.9 mm/s off, most of all where the measured one is near zero. These runs use the DFT code's usual PAW data, as the ground state did."}, "notes": ["The hyperfine field rests on the calculated magnetic order, leaves out its orbital and dipolar parts, which can be as large, and isn't given as a value. It has hardly been tested at this nucleus, and may be several times off.", "Spin–orbit coupling is left out, which can move the gradients at and beside Au. In our tests it moved some heavy elements' by next to nothing, and Bi's in Bi₂Se₃ by over half.", "The gradients are those of the magnetic state, whose order, uneven filling of the orbitals or slight distortion can give a site a gradient or an asymmetry that the structure's symmetry forbids.", "Where the asymmetry is near 1, the signs and Vzz's axis say little."], "caution": "The crystal's structure or ground state is in some doubt; see the notes after the results.", "structure": {"cell": {"a": 9.068, "b": 4.108, "c": 8.23, "beta": 116.85}, "sites": [["Mg", "2a", 0, 0, 0], ["Ti", "2c", 0, 0, 0.5], ["Au", "4i", 0.2494, 0, 0.8712], ["Au", "4i", 0.251, 0, 0.3795], ["Au", "4i", 0.4969, 0, 0.2526]], "relaxed_in": "r²SCAN", "starting_structure": "a calculated one from the Alexandria database"}, "values": {"sites": {"Au1": {"isomer_shift_mm_per_s": null, "quadrupole_splitting_mm_per_s": 0.24, "Vzz_1e21_V_per_m2": 2.09, "asymmetry": 0.72, "Vzz_axis": "at 31° to its shortest bond (to Ti)", "contact_hyperfine_field_T": null}, "Au2": {"isomer_shift_mm_per_s": null, "quadrupole_splitting_mm_per_s": -0.38, "Vzz_1e21_V_per_m2": -3.18, "asymmetry": 0.93, "Vzz_axis": "at 38° to its shortest bond (to Au)", "contact_hyperfine_field_T": null}, "Au3": {"isomer_shift_mm_per_s": null, "quadrupole_splitting_mm_per_s": -0.66, "Vzz_1e21_V_per_m2": -5.82, "asymmetry": 0.65, "Vzz_axis": "at 42° to its shortest bond (to Au)", "contact_hyperfine_field_T": null}}}, "ground_state": {"method": "r²SCAN", "program": "dft", "energy_above_hull_meV_per_atom": 33, "magnetic_order": "antiferromagnetic", "kind_of_order_is_decided_in_this_method": false}, "notes_on_the_results": {"notes": ["The parameters are for atoms at rest. Velocities are for the γ ray of 77.3 keV. The splitting has the sign of eQVzz, for the ground level's tabulated quadrupole moment Q of +547 mb (Stone, IAEA, INDC(NDS)-0833, 2021). A site's number counts its element's sites in the structure's order.", "At Au1 the isomer shift comes out as +1.59 mm/s.", "At Au1 the calculation gives a contact hyperfine field of size 5.1 T.", "At Au2 the isomer shift comes out as +1.91 mm/s.", "At Au2 the calculation gives a contact hyperfine field of size 1.5 T.", "At Au3 the isomer shift comes out as +1.47 mm/s.", "At Au3 the calculation gives a contact hyperfine field of size 2.3 T.", "By Löwdin's projections in the DFT code, Au1's d orbitals hold 9.76 electrons, and dxy + dx²−y² − (dxz + dyz)/2 − dz² is +0.02, with z along the axis of Vzz; Au2's d orbitals hold 9.68 electrons, and dxy + dx²−y² − (dxz + dyz)/2 − dz² is 0.00, with z along the axis of Vzz; Au3's d orbitals hold 9.72 electrons, and dxy + dx²−y² − (dxz + dyz)/2 − dz² is −0.01, with z along the axis of Vzz. These counts move charge from anions to cations, so they compare only between sites with like neighbours, and to about 0.03 electron. A positive imbalance makes Vzz more positive, but uneven p orbitals, which aren't counted, often outweigh it.", "The isomer shift is against a source in Pt, from the density at the nucleus by a straight line that is fitted to the measured shifts of 12 sites. It misses those by nearly a fifth of their range, so the shift isn't given as a value.", "The remaining notes are on the crystal's structure and ground state.", "The magnetic order is undecided, since the lowest states are too close to rank with confidence. Only some starts reach its moments, and DFT often gives such a metal moments that the real one lacks, so this one's may not be real.", "Spin–orbit coupling takes the ground state's largest spin moment from 0.45 to 0.25 μB."]}, "run_times": {"this_property": ["r²SCAN single point with electric field gradients (16 atoms, 700 k-points, spin-polarised): 3.6 min on 16 vCPUs (Intel Xeon).", "r²SCAN single point with electric field gradients on a coarser k-mesh as a check (16 atoms, 350 k-points, spin-polarised): 4.5 min on 16 vCPUs (Intel Xeon).", "r²SCAN single point (16 atoms, 360 k-points, spin-polarised): 2.6 min on 16 vCPUs (AMD EPYC).", "Together these used 2.9 vCPU-hours."]}}